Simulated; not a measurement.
{"formula": "Ca4CoO6", "space_group": "R-3c", "property": "surface energy and band edges", "of": {"face": "(1 0 -1 1)", "terminations": ["Ca, with O at 0.30 Å beneath it as cut", "O, with 2 Ca at 0.22 Å beneath it as cut"]}, "method": {"name": "r²SCAN+U (U = 2.3 eV on Co) on a slab", "program": "dft"}, "notes": ["The cut breaks 29.1 Ca–O (2.28 to 2.60 Å) and 2.4 Co–O (1.91 Å) bonds per nm², for the two new faces together.", "The slab's two sides differ, so its energy and stress are their means, and any pair of numbers is in the order of the terminations.", "In the slab's middle, the orbitals that have a U started from the crystal's own filling. Near its faces they went on from a thinner slab's, which had started from that too. The free atoms were slightly shaken. The outer ions' other fillings weren't searched, and one may lie lower.", "The slab is bare and stoichiometric. A learned potential (PET-OMat) chose its cut and starting positions, from which r²SCAN+U relaxed it, with its middle held.", "The remaining notes are on the crystal's structure and ground state.", "In our tests on oxides, the gap in r²SCAN with a U missed measured ones by 0.5 eV on average, and was about as often too wide as too narrow.", "r²SCAN+U can choose the wrong magnetic order, or give one to a crystal that really has none."], "caution": "Some of these results are doubtful; see the notes after them.", "structure": {"cell": {"a": 9.114, "c": 11.065}, "sites": [["Ca", "6a", 0, 0, 0.25], ["Ca", "18e", 0.369, 0, 0.25], ["Co", "6b", 0, 0, 0], ["O", "36f", 0.0293, 0.1846, 0.4003]], "relaxed_in": "r²SCAN+U (U = 2.3 eV on Co)", "starting_structure": "a calculated one from the Alexandria database", "slab": {"atoms": 66, "thickness_A": 19.3, "surface_cell": {"a": 6.42, "b": 6.43, "gamma": 90.4}}}, "values": {"mean_surface_energy_J_per_m2": null, "ionisation_energy_eV": null, "electron_affinity_eV": null}, "ground_state": {"method": "r²SCAN+U", "program": "dft", "energy_above_hull_meV_per_atom": 20, "magnetic_order": "antiferromagnetic"}, "notes_on_the_results": {"notes": ["The slab, or the cell that it's set against, may not have kept the crystal's state of spins and orbitals. So its figures are unreliable, and none is given as a value."], "on_the_method": {"known_error": "None applies, since it gives no value."}}, "run_times": {"this_property": ["The learned potential PET-OMat, first guess at the structure, which DFT may not use (22 atoms): 14 s on 4 vCPUs (AMD EPYC).", "The learned potential PET-OMat, screening and relaxations of candidate slabs, 4 runs: from 48 s (at most 96 atoms, 1 face) to 3.6 min (at most 96 atoms, 10 faces) on 16 vCPUs, summing to 9.8 min.", "r²SCAN+U relaxation in a fixed cell, 11 runs (spin-polarised): from 43 s (22 atoms, 63 k-points, 5 steps) to 7.4 min (66 atoms, 4 k-points, cell with vacuum, 7 steps) on 16 vCPUs, summing to 35 min.", "r²SCAN+U single point, 16 runs (spin-polarised): from 15 s (22 atoms, 63 k-points) to 14 min (110 atoms, 9 k-points, cell with vacuum) on 16 vCPUs, summing to 68 min.", "r²SCAN+U single point with band energies, 4 runs (spin-polarised): from 12 s (22 atoms, 32 k-points, bands at 1 k-point) to 23 min (110 atoms, 12 k-points, bands at 17 k-points, cell with vacuum) on 16 vCPUs, summing to 38 min.", "HSE06 single point with band energies (22 atoms, 32 k-points, bands at 2 k-points, spin-polarised): 92 s on 16 vCPUs (AMD EPYC).", "HSE06 single point, with its SCF unconverged (66 atoms, 4 k-points, spin-polarised, cell with vacuum): 12 min on 16 vCPUs (AMD EPYC).", "HSE06 single point (66 atoms, 4 k-points, spin-polarised, cell with vacuum): 1.9 h on 16 vCPUs (AMD EPYC).", "r²SCAN+U relaxation in a fixed cell, with its SCF unconverged (88 atoms, 6 k-points, spin-polarised, cell with vacuum): 22 min on 16 vCPUs (Intel Xeon).", "r²SCAN+U relaxation in a fixed cell, unfinished (88 atoms, 6 k-points, spin-polarised, cell with vacuum): 5.0 h on 32 vCPUs (Intel Xeon).", "r²SCAN+U single point, with its SCF unconverged, 2 runs (110 atoms, 36 k-points, spin-polarised, cell with vacuum): 2.5 to 4.5 h each on 32 vCPUs (Intel Xeon).", "r²SCAN+U single point, out of memory (110 atoms, 36 k-points, spin-polarised, cell with vacuum): 25 s on 32 vCPUs (Intel Xeon).", "Together these used 465 vCPU-hours.", "These runs were for 6 cuts of its faces together."]}}